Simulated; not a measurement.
{"formula": "CaCoC", "space_group": "P2_1/c", "property": "plasma frequency and Fermi velocity", "method": {"name": "r²SCAN", "program": "The DFT code and BoltzTraP2 26.3.1", "known_error": "In our tests on 28 metals, its plasma frequencies missed the measured ones by 13% in the median and were mostly too high, most of all in the magnets Fe and FeSn, at 1.7 and 2.6 times the measured."}, "notes": ["BoltzTraP2 interpolated the bands from 14674 irreducible k-points. The sums over the Fermi surface are at 300 K, without spin–orbit coupling. The plasma frequency is Drude's, unscreened. All electrons are taken to have one mean free path λ, which isn't calculated. Correlations that make electrons heavier are left out.", "The remaining notes are on the crystal's structure and ground state.", "r²SCAN puts the magnetic metals Cr, Fe and Co too low in energy beside many of their compounds, so one that has been made can seem unstable, most of all where that element is among its competing phases."], "caution": "Some of these results are doubtful; see the notes after them.", "values": {"plasma_frequency_eV": 1.49, "rms_fermi_velocity_1e5_m_per_s": 3.04, "resistivity_times_mean_free_path_1e-16_ohm_m2": 72.7, "lowest_plasma_frequency_eV": 0.52, "highest_plasma_frequency_eV": 1.8, "resistivity_times_mean_free_path_along_best_axis_1e-16_ohm_m2": 50.3, "resistivity_times_mean_free_path_along_worst_axis_1e-16_ohm_m2": 456}, "structure": {"cell": {"a": 5.255, "b": 6.181, "c": 6.284, "beta": 122.71}, "sites": [["Ca", "4e", 0.1461, 0.047, 0.3316], ["Co", "4e", 0.4586, 0.6278, 0.6125], ["C", "4e", 0.4478, 0.664, 0.3125]], "relaxed_in": "r²SCAN", "starting_structure": "a calculated one from the Open Quantum Materials Database"}, "ground_state": {"method": "r²SCAN", "program": "dft", "energy_above_hull_meV_per_atom": 34, "magnetic_order": "none"}, "notes_on_the_results": {"notes": ["The plasma frequency is 1.80 eV at 2° from c, 1.78 along b and 0.52 at 2° from the normal to the bc plane, with a root mean square of 1.49. On their own k-mesh, these sums have 0.13 states per eV and atom at the Fermi level.", "The resistivity times λ is 50.3 × 10⁻¹⁶ Ω m² at 2° from c, 52.0 along b and 456 at 2° from the normal to the bc plane, with a harmonic mean of 72.7.", "In this method it has few carriers, whose number rests on a slight overlap of the bands, so these figures are only rough."]}, "run_times": {"this_property": ["r²SCAN single point with band energies, 25 runs (12 atoms, 280 k-points): from 12 s (bands at 320 k-points) to 36 s (bands at 1,467 k-points) on 16 vCPUs (AMD EPYC), summing to 11 min.", "BoltzTraP2, band interpolation and Boltzmann transport, 4 runs (12 atoms, 4 bands): from 3 s (356 irreducible k-points) to 32 s (2,548 irreducible k-points) on 4 vCPUs (Intel Xeon), summing to 44 s.", "BoltzTraP2, band interpolation and Boltzmann transport, 2 runs (12 atoms, 4 bands): 2.1 min (7,056 irreducible k-points) and 13 min (14,674 irreducible k-points) on 32 vCPUs (AMD EPYC).", "Together these used 11 vCPU-hours."]}}